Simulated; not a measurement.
{"formula": "HfTa(PO4)3", "space_group": "R3c", "property": "spin–orbit splittings at the band edges", "method": {"name": "r²SCAN with spin–orbit coupling", "program": "dft", "known_error": "In our tests on 11 semiconductors with no atom heavier than tellurium, r²SCAN's split-off energies were typically 5% under the measured ones (in Carrier and Wei, arXiv:cond-mat/0403409), while its gaps are usually too narrow, and its spin splittings have had only one test against measurement (Sakano et al., arXiv:1205.3005)."}, "notes": ["The bands, and so the gap, were made self-consistent with spin–orbit coupling, with no atom moved.", "The remaining notes are on the crystal's structure and ground state.", "In a wide-gap oxide of Ti, V, Nb, Ta, Mo or W, the gap in r²SCAN is typically 0 to 15% below the measured edge of absorption, by our tests."], "values": {"r²SCAN_gap_without_the_coupling_eV": 4.38, "r²SCAN_gap_with_the_coupling_eV": 4.28, "valence_top_at": "Γ", "conduction_bottom_at": "Γ", "valence_spin_splitting_meV": 0, "valence_spin_splitting_coefficient_α_eV_Å": "under 0.05", "conduction_spin_splitting_meV": 0, "conduction_spin_splitting_coefficient_α_eV_Å": "under 0.05"}, "structure": {"cell": {"a": 8.774, "c": 22.51}, "sites": [["Hf", "6a", 0, 0, -0.0016], ["Ta", "6a", 0, 0, 0.215], ["P", "18b", 0.0564, 0.3805, 0.2745], ["O", "18b", 0.0225, 0.1966, 0.5534], ["O", "18b", 0.0445, 0.1999, 0.2649], ["O", "18b", 0.1447, 0.4601, 0.618], ["O", "18b", 0.1742, 0.4663, 0.3296]], "relaxed_in": "r²SCAN", "starting_structure": "a calculated one from the Materials Project"}, "ground_state": {"method": "r²SCAN", "program": "dft", "energy_above_hull_meV_per_atom": 0, "magnetic_order": "none"}, "notes_on_the_results": {"notes": ["Without the coupling, neither edge is a threefold level that lies clear of the other bands, so no split-off energy is given.", "Spins at the valence edge: the band's two branches lie within 1 meV of each other. Near Γ they have no splitting that is linear in k, or one with a coefficient under 0.05 eV Å.", "Spins at the conduction edge: the band's two branches lie within 1 meV of each other. Near Γ they have no splitting that is linear in k, or one with a coefficient under 0.05 eV Å. The fit gives about 0.020, which is too small to be resolved here."]}, "run_times": {"this_property": ["r²SCAN+SOC single point with band energies (34 atoms, 25 k-points, with a search for the band edges over many further k-points): 2.1 min on 16 vCPUs (AMD EPYC)."]}}